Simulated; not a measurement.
{"formula": "Ag2In2SeS3", "space_group": "C2", "property": "Bader charges", "method": {"name": "r²SCAN+rVV10, with Bader's analysis of the density", "program": "our DFT code", "known_error": "In our tests on over 100 crystals, our DFT code's and VASP's mean charges of an element differed by 0.01 e in the median, and by about 0.3 e at most, in perchlorates, where our DFT code's match a calculation with all the electrons."}, "notes": ["A Bader charge is not an oxidation state: in a salt it's usually smaller, and in an alloy it also counts how the atoms share the space.", "Our own script averages the atoms' charges, and gives any maximum of the density on a bond between two like atoms of a non-metal or metalloid to those atoms.", "The remaining notes are on the crystal's structure and ground state.", "r²SCAN+rVV10 puts Cu's and Ag's filled d levels too high, so such a compound's gap is typically 0.6 to 1.1 eV too narrow, and can close."], "structure": {"cell": {"a": 12.831, "b": 5.874, "c": 5.975, "beta": 117.36}, "sites": [["Ag", "4c", 0.1349, 0, 0.865], ["In", "4c", 0.1249, 0.4865, 0.3767], ["Se", "2a", 0, 0.746, 0], ["S", "2b", 0, 0.2497, 0.5], ["S", "4c", 0.2479, 0.2333, 0.2634]], "relaxed_in": "r²SCAN+rVV10", "starting_structure": "a calculated one from the Open Quantum Materials Database"}, "values": {"mean_charges_e": {"Ag": 0.4, "In": 1.29, "Se": -0.74, "S": -0.88}, "mean_basin_volumes_Å3": {"Ag": 22.7, "In": 19.4, "Se": 32.1, "S": 27.9}}, "ground_state": {"method": "r²SCAN+rVV10", "program": "our DFT code", "energy_above_hull_meV_per_atom": 7, "magnetic_order": "none"}, "run_times": {"this_property": ["Our DFT code, r²SCAN+rVV10 single point with Bader charges (8 atoms, 200 k-points): 29 s on 4 vCPUs (AMD EPYC)."]}}